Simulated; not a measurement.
{"material": "amorphous SiO₂/largely crystalline HfO₂ with an oxide layer of 50% Cs and 50% Nb", "family": "dipole layers between amorphous silica and largely crystalline hafnia", "design": {"dopant": "Cs", "codopant": "Nb", "share": 50}, "added_cations_1e14_per_cm2": {"Cs": 3.63, "Nb": 3.63}, "method": "Learned potentials made this structure. NEP89 quenched the two films, and PET-MAD relaxed them, and then, with every mass set to 25 u, melted the middle of the stack at 5000 K, held it at 3200 K for 4.5 ps, cooled it to 1400 K in 9 ps and then to 100 K, and relaxed it. r²SCAN at 500 eV (PAW, Γ point, dipole correction) then relaxed it for up to 12 steps, towards 0.12 eV/Å. Atoms tagged 0 stayed where the potentials put them, and those tagged 2 moved as one body. The undoped stacks' and crystalline oxides' values were calculated beforehand in the DFT code, with the same PAW files. A threshold shift is the vacuum step of a blank, which is the same stack with a layer of HfO₂, less this stack's.", "check_against_measurements": "This method missed its check: for six elements, differences between mean shifts were 0.32 V off, where 0.25 was allowed and predicting no change gives 0.44. That supports a large change's direction, and not its size. The other quantities are unchecked. No measured shift was compared for Cs. No measured shift was compared for Nb.", "limits": "There is no silicon channel, gate metal or fixed charge, and the layer was put at the interface by hand. The potentials have no explicit long-range electrostatics. PET-MAD's energies favour large dipoles more than r²SCAN's do, so it probably exaggerates differences between layers. The slab's free faces can set its gap. The melt's height is fixed by an assumed volume for each oxide, which the added thickness mostly repeats.", "note": "This is one small glass. Its step scatters from glass to glass by 0.6 to 1.2 V, depending on the layer, so only the mean of many is a prediction. A state's shares are as the DFT code divides it among the atoms, and another division would give other shares.", "zero_of_the_shifts": "The blank only adds HfO₂ to HfO₂, which should shift nothing, yet its vacuum step lies 0.26 ± 0.05 V from that of the stack with no layer, for an unknown cause. So the zero of these shifts is unsure by about that much, and those from the blank were mostly more negative than the measured ones.", "threshold_shift_of_all_cells_V": {"mean": -1.12, "standard_error": 0.103, "cells": 126, "mean_from_the_stack_with_no_layer": -0.86}, "r2SCAN": {"vacuum_step_hafnia_less_silica_eV": 0.161, "slab_gap_eV": 3.136, "highest_filled_state_shares": {"O": 0.95, "Si": 0.0, "Hf": 0.04, "Cs": 0.0, "Nb": 0.0}, "lowest_empty_state_shares": {"O": 0.29, "Si": 0.01, "Hf": 0.02, "Cs": 0.0, "Nb": 0.68}, "threshold_shift_V": -1.783, "largest_force_left_eV_per_angstrom": 0.035, "dopants": {"Cs": {"effective_coordination_number": 5.58, "oxygen_bond_angstrom": 3.111, "share_of_its_oxygens_on_Si": 0.29, "share_of_its_oxygens_on_Hf": 0.48}, "Nb": {"effective_coordination_number": 4.32, "oxygen_bond_angstrom": 1.903, "share_of_its_oxygens_on_Si": 0.06, "share_of_its_oxygens_on_Hf": 0.62}}, "Si_O_Si_bridges": 47, "oxygens_on_one_Si": 2, "O_O_bonds": 0}, "structure_from_the_learned_potentials": {"cell_angstrom": [10.5, 10.5, 30.0], "elements": "O Si O Si O O O Si Si Si Si O O O O O O O Si O O O O O O O O Si Si O O O Si Si Si Si O O O O O Si O Si Si O O Si O O O Si Si Si O O Si O O O O O O O O O O Si Si O O Si O O O O Hf O Hf O Hf O O O O O O O Hf O O O O Hf O Hf Hf Hf Hf Hf O O O O O O O O Hf Hf O O O O O O O O Hf Hf O O Hf O Hf O O Hf O Hf O Hf O O Hf O Hf O Hf Hf O Hf O O O O Cs O Nb O Cs O O Cs O Nb O Cs O Nb O Nb O O", "tags": "11100011011101111000110011011101001011001111000111100000000100000100000112211211111112122112122122112222121111211122211212222222211211212212112211111111111111111111", "positions_angstrom": [[6.936, 4.166, 12.215], [4.044, 2.814, 11.7], [7.274, 2.597, 10.106], [8.991, 2.382, 6.364], [5.299, 9.043, 7.263], [9.316, 6.219, 5.278], [2.125, 0.069, 13.349], [9.022, 0.472, 11.478], [4.609, 7.704, 7.846], [2.196, 5.03, 11.342], [7.885, 3.005, 11.567], [2.005, 10.289, 10.517], [9.418, 9.768, 7.626], [0.044, 0.757, 11.893], [7.136, 5.342, 9.823], [5.0, 3.737, 10.718], [4.211, 5.52, 9.292], [3.86, 3.095, 8.151], [1.38, 1.75, 6.723], [6.755, 5.609, 5.27], [3.0, 4.007, 12.295], [4.574, 7.948, 9.486], [10.026, 8.776, 5.277], [5.055, 3.831, 6.012], [9.268, 3.859, 11.567], [8.811, 0.66, 9.874], [8.08, 2.36, 7.718], [4.235, 6.681, 10.415], [9.819, 5.355, 11.268], [9.225, 6.796, 11.858], [10.437, 7.407, 7.476], [8.11, 1.565, 12.294], [5.292, 5.45, 5.944], [2.692, 6.386, 6.295], [2.681, 0.903, 9.495], [8.342, 5.941, 8.904], [5.412, 6.285, 11.478], [9.732, 5.56, 9.666], [0.071, 2.704, 6.636], [8.96, 0.892, 5.66], [2.026, 4.351, 9.865], [1.309, 10.222, 11.998], [0.757, 5.299, 11.983], [9.79, 8.29, 11.494], [9.948, 10.167, 6.127], [8.339, 5.241, 7.463], [8.464, 3.611, 5.445], [7.675, 1.451, 8.998], [8.639, 9.419, 11.86], [0.642, 8.728, 12.272], [4.762, 2.063, 12.851], [4.161, 2.634, 6.629], [5.199, 0.071, 7.778], [8.218, 5.172, 5.844], [0.951, 0.298, 6.125], [2.693, 2.35, 5.958], [10.4, 7.28, 5.845], [2.547, 5.174, 7.388], [3.906, 0.121, 8.756], [10.234, 8.525, 9.942], [8.208, 7.57, 8.745], [5.4, 6.366, 7.311], [3.919, 6.022, 5.261], [6.625, 0.3, 8.486], [1.715, 1.569, 8.286], [3.18, 1.982, 10.583], [4.995, 1.237, 6.652], [9.597, 8.398, 8.475], [3.162, 4.442, 8.716], [3.12, 7.67, 7.189], [1.366, 6.71, 5.443], [6.101, 4.88, 10.99], [1.452, 6.326, 17.15], [1.746, 9.728, 24.735], [1.746, 6.23, 24.739], [0.042, 2.75, 20.978], [3.85, 4.396, 20.572], [1.744, 2.728, 24.735], [9.221, 8.007, 20.551], [0.192, 7.976, 19.118], [4.127, 0.917, 20.622], [5.308, 2.713, 20.995], [0.29, 0.826, 19.208], [5.321, 6.296, 21.106], [5.555, 2.512, 17.335], [4.151, 4.481, 22.726], [5.711, 0.825, 19.213], [9.4, 4.486, 22.724], [2.896, 7.979, 24.311], [5.236, 9.691, 21.159], [0.014, 9.675, 21.079], [9.404, 7.978, 22.726], [2.778, 2.601, 20.704], [2.893, 0.979, 24.308], [6.671, 0.981, 22.922], [1.362, 6.141, 19.357], [0.31, 9.728, 23.206], [5.561, 6.23, 23.21], [6.916, 9.534, 18.606], [4.084, 8.007, 20.593], [9.397, 0.985, 22.723], [1.426, 4.481, 22.921], [9.437, 9.732, 24.674], [9.435, 2.733, 24.675], [2.786, 7.834, 18.871], [9.438, 6.23, 24.681], [8.348, 10.104, 17.297], [0.054, 6.256, 21.033], [1.373, 9.633, 19.292], [9.14, 4.49, 20.611], [6.675, 4.482, 22.92], [5.499, 7.98, 19.11], [0.043, 4.533, 19.148], [8.072, 9.854, 20.29], [4.147, 0.98, 22.725], [6.998, 6.23, 24.738], [4.188, 9.731, 24.683], [2.812, 6.207, 20.786], [6.61, 2.874, 19.312], [8.142, 0.981, 24.307], [7.962, 7.71, 18.821], [4.188, 6.228, 24.679], [8.147, 7.979, 24.31], [1.43, 7.98, 22.919], [2.893, 4.478, 24.309], [6.994, 2.732, 24.736], [6.678, 7.979, 22.921], [5.557, 2.731, 23.209], [6.996, 9.729, 24.736], [9.224, 1.044, 20.57], [2.802, 9.741, 20.65], [5.558, 9.729, 23.21], [7.788, 4.576, 19.022], [8.363, 1.789, 18.693], [0.308, 2.731, 23.206], [4.245, 6.862, 16.396], [8.145, 4.481, 24.309], [1.422, 0.98, 22.919], [1.241, 2.821, 19.226], [0.31, 6.231, 23.21], [7.975, 2.743, 20.902], [6.61, 6.237, 19.526], [4.152, 7.986, 22.728], [4.184, 2.73, 24.678], [3.28, 1.008, 15.824], [3.128, 1.067, 18.703], [9.411, 7.691, 16.161], [2.843, 6.538, 11.219], [4.514, 1.008, 17.371], [0.441, 2.461, 17.341], [5.974, 4.268, 15.108], [8.456, 2.297, 15.875], [2.196, 8.434, 15.101], [5.513, 10.027, 13.604], [5.47, 9.967, 17.035], [1.856, 10.289, 15.337], [8.032, 6.276, 20.945], [1.542, 3.948, 15.153], [1.919, 9.596, 17.257], [2.735, 7.625, 16.863], [2.529, 4.422, 18.958], [9.354, 1.359, 17.029], [5.323, 4.569, 19.191], [0.119, 0.274, 15.586]]}, "structure_after_r2SCAN": {"cell_angstrom": [10.5, 10.5, 30.0], "elements": "O Si O Si O O O Si Si Si Si O O O O O O O Si O O O O O O O O Si Si O O O Si Si Si Si O O O O O Si O Si Si O O Si O O O Si Si Si O O Si O O O O O O O O O O Si Si O O Si O O O O Hf O Hf O Hf O O O O O O O Hf O O O O Hf O Hf Hf Hf Hf Hf O O O O O O O O Hf Hf O O O O O O O O Hf Hf O O Hf O Hf O O Hf O Hf O Hf O O Hf O Hf O Hf Hf O Hf O O O O Cs O Nb O Cs O O Cs O Nb O Cs O Nb O Nb O O", "tags": "11100011011101111000110011011101001011001111000111100000000100000100000112211211111112122112122122112222121111211122211212222222211211212212112211111111111111111111", "positions_angstrom": [[6.962, 4.13, 12.191], [4.042, 2.794, 11.691], [7.257, 2.558, 10.102], [8.991, 2.382, 6.364], [5.299, 9.043, 7.263], [9.316, 6.219, 5.278], [2.356, -0.239, 13.133], [9.09, 0.455, 11.476], [4.609, 7.704, 7.846], [2.191, 5.024, 11.343], [7.914, 2.98, 11.535], [1.958, 10.207, 10.385], [9.418, 9.768, 7.626], [0.123, 0.662, 11.895], [7.143, 5.308, 9.803], [4.998, 3.718, 10.709], [4.226, 5.507, 9.273], [3.86, 3.095, 8.151], [1.38, 1.75, 6.723], [6.755, 5.609, 5.27], [2.979, 3.969, 12.261], [4.58, 7.928, 9.481], [10.026, 8.776, 5.277], [5.055, 3.831, 6.012], [9.288, 3.841, 11.5], [8.852, 0.666, 9.868], [8.08, 2.36, 7.718], [4.253, 6.653, 10.41], [9.821, 5.345, 11.234], [9.168, 6.763, 11.819], [10.437, 7.407, 7.476], [8.185, 1.56, 12.274], [5.292, 5.45, 5.944], [2.692, 6.386, 6.295], [2.666, 0.878, 9.486], [8.342, 5.941, 8.904], [5.443, 6.262, 11.449], [9.747, 5.566, 9.634], [0.071, 2.704, 6.636], [8.96, 0.892, 5.66], [2.026, 4.35, 9.857], [1.361, 10.076, 11.904], [0.748, 5.326, 11.954], [9.762, 8.249, 11.472], [9.948, 10.167, 6.127], [8.339, 5.241, 7.463], [8.464, 3.611, 5.445], [7.693, 1.434, 8.998], [8.65, 9.408, 11.832], [0.646, 8.609, 12.212], [4.77, 2.07, 12.855], [4.161, 2.634, 6.629], [5.199, 0.071, 7.778], [8.218, 5.172, 5.844], [0.951, 0.298, 6.125], [2.693, 2.35, 5.958], [10.4, 7.28, 5.845], [2.547, 5.174, 7.388], [3.906, 0.121, 8.756], [10.229, 8.506, 9.93], [8.208, 7.57, 8.745], [5.4, 6.366, 7.311], [3.919, 6.022, 5.261], [6.625, 0.3, 8.486], [1.715, 1.569, 8.286], [3.177, 1.925, 10.598], [4.995, 1.237, 6.652], [9.597, 8.398, 8.475], [3.162, 4.442, 8.716], [3.12, 7.67, 7.189], [1.366, 6.71, 5.443], [6.114, 4.847, 10.982], [1.739, 5.546, 16.629], [1.991, 8.809, 24.249], [1.992, 5.312, 24.253], [0.297, 1.834, 20.493], [4.116, 3.496, 20.086], [1.99, 1.809, 24.25], [9.472, 7.071, 20.068], [0.446, 7.046, 18.632], [4.391, 0.02, 20.161], [5.561, 1.811, 20.51], [0.561, -0.085, 18.756], [5.562, 5.367, 20.618], [5.894, 1.608, 16.863], [4.396, 3.562, 22.24], [6.001, -0.082, 18.761], [9.646, 3.567, 22.238], [3.142, 7.06, 23.825], [5.503, 8.775, 20.658], [0.272, 8.737, 20.596], [9.65, 7.059, 22.24], [3.022, 1.727, 20.272], [3.138, 0.06, 23.822], [6.917, 0.062, 22.436], [1.629, 5.223, 18.852], [0.556, 8.81, 22.72], [5.807, 5.311, 22.724], [7.177, 8.604, 18.147], [4.352, 7.1, 20.114], [9.643, 0.066, 22.237], [1.671, 3.562, 22.435], [9.682, 8.814, 24.188], [9.68, 1.814, 24.189], [3.059, 6.957, 18.402], [9.684, 5.311, 24.195], [8.592, 9.191, 16.851], [0.312, 5.331, 20.526], [1.601, 8.702, 18.886], [9.425, 3.574, 20.124], [6.921, 3.563, 22.434], [5.76, 7.044, 18.634], [0.335, 3.602, 18.654], [8.342, 8.929, 19.814], [4.392, 0.061, 22.239], [7.243, 5.311, 24.252], [4.433, 8.812, 24.197], [3.057, 5.295, 20.28], [6.894, 1.964, 18.858], [8.388, 0.062, 23.821], [8.226, 6.781, 18.338], [4.433, 5.309, 24.193], [8.392, 7.06, 23.824], [1.676, 7.061, 22.434], [3.139, 3.559, 23.824], [7.24, 1.813, 24.251], [6.923, 7.06, 22.435], [5.803, 1.812, 22.723], [7.242, 8.81, 24.25], [9.477, 0.136, 20.098], [3.068, 8.849, 20.18], [5.804, 8.81, 22.724], [8.072, 3.662, 18.534], [8.65, 0.884, 18.236], [0.553, 1.812, 22.72], [4.509, 5.936, 15.945], [8.39, 3.562, 23.823], [1.667, 0.061, 22.433], [1.533, 1.885, 18.766], [0.555, 5.312, 22.724], [8.234, 1.833, 20.439], [6.877, 5.315, 19.066], [4.398, 7.067, 22.242], [4.43, 1.811, 24.192], [3.577, 0.197, 15.481], [3.425, 0.277, 18.27], [9.712, 6.845, 15.667], [2.866, 6.516, 11.21], [4.83, 0.125, 16.964], [0.751, 1.494, 16.842], [6.579, 3.731, 15.176], [8.703, 1.357, 15.409], [2.615, 7.746, 14.645], [5.693, 9.918, 13.285], [5.697, 9.034, 16.597], [2.098, 9.513, 15.028], [8.288, 5.351, 20.479], [2.558, 3.096, 15.14], [2.199, 8.779, 16.868], [3.057, 6.81, 16.403], [2.816, 3.502, 18.437], [9.628, 0.441, 16.559], [5.599, 3.657, 18.696], [0.298, -0.722, 15.184]]}, "run_times": ["melt and quench of 2 cells with the learned potential PET-MAD, 64 runs (164 atoms): 2,175 to 7,073 s each on 4 vCPUs (AMD EPYC, Intel Xeon).", "r²SCAN relaxation, 127 runs (164 atoms): 113 to 1,420 s each on 16 vCPUs (AMD EPYC, Intel Xeon).", "HSE06 single point, 4 runs (164 atoms): 481 to 994 s each on 16 vCPUs (AMD EPYC, Intel Xeon)."]}